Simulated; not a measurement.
{"material": "amorphous C₇₈B₉Si₈N₅ at 3.133 g/cm³", "nominal_atomic_percent": {"B": 9.0, "C": 78.0, "N": 5.0, "Si": 8.0}, "how_its_cells_were_made": "Learned potentials (NEPs) cooled 6 melts of about 100 atoms (starting temperature 4800 to 5700 K) at 10 to 48 K/ps, at the stated density. Of several coolings of each, the amorphous one of lowest energy was annealed by the learned potential PET-MAD. The amorphous ones were 6 from NEP89. VASP, in r²SCAN+rVV10 without spin, then relaxed each glass's atoms at 0 K. Springs hindered gas molecules from forming while it was hot. The density is an input. So fast a quench leaves far more dangling bonds than a real film has, and the composition may really crystallise or unmix.", "cell": "Number 5 of 6. One cell's values scatter about the glass's.", "atoms_in_the_cell": {"B": 9, "C": 78, "N": 5, "Si": 8}, "structure": {"method": "A learned potential's quench, last relaxed in r²SCAN+rVV10 by our DFT code.", "cubic_cell_side_angstrom": 8.897, "positions_angstrom": {"B": [[0.25, 3.66, 7.61], [7.84, 8.44, 1.33], [6.9, 7.15, 5.8], [4.74, 7.74, 3.78], [1.4, 4.15, 4.12], [0.88, 7.52, 8.85], [5.27, 2.74, 0.2], [5.38, 0.23, 7.93], [6.27, 2.49, 2.54]], "C": [[8.05, 0.32, 2.7], [2.99, 4.71, 4.39], [5.41, 5.41, 1.42], [1.37, 7.84, 7.34], [3.0, 6.0, 5.01], [5.74, 6.38, 3.71], [6.19, 2.88, 7.75], [8.58, 1.81, 2.62], [7.2, 8.52, 4.95], [6.74, 4.31, 7.84], [4.19, 7.73, 1.43], [5.2, 0.55, 0.5], [5.26, 2.6, 6.66], [7.36, 7.08, 7.32], [1.85, 0.7, 5.16], [0.71, 1.23, 7.38], [5.11, 1.47, 3.05], [3.13, 0.89, 7.31], [4.04, 7.42, 6.66], [1.96, 1.0, 0.62], [5.06, 5.32, 2.81], [7.32, 1.89, 7.78], [6.9, 7.16, 2.98], [8.45, 6.09, 7.33], [5.49, 8.48, 1.57], [5.54, 0.05, 3.0], [6.08, 6.57, 8.12], [4.94, 0.63, 5.55], [3.94, 7.16, 0.19], [3.34, 3.11, 2.82], [2.76, 8.24, 6.83], [0.67, 0.97, 8.88], [4.23, 1.58, 0.72], [2.69, 8.39, 5.3], [8.0, 4.38, 2.55], [1.28, 1.92, 2.88], [8.64, 8.59, 0.11], [3.95, 4.5, 3.19], [5.62, 5.24, 7.61], [2.01, 1.52, 6.58], [0.28, 8.76, 6.88], [3.85, 1.78, 2.16], [4.78, 1.76, 4.48], [5.07, 5.21, 6.2], [6.19, 5.95, 5.15], [7.93, 8.44, 7.66], [7.6, 2.96, 3.26], [1.82, 3.32, 2.65], [8.57, 2.28, 5.48], [4.87, 7.56, 7.94], [8.59, 2.28, 7.03], [5.74, 2.76, 5.21], [0.19, 8.14, 2.9], [4.74, 3.75, 5.86], [0.89, 6.46, 7.32], [1.55, 8.43, 2.61], [6.85, 0.51, 7.31], [8.05, 4.71, 7.13], [6.33, 6.3, 0.75], [3.12, 5.92, 0.16], [3.74, 6.01, 6.26], [2.09, 0.91, 2.09], [2.11, 3.01, 6.19], [8.38, 6.88, 3.01], [1.12, 2.9, 5.04], [6.88, 8.6, 3.5], [2.39, 7.11, 4.52], [6.66, 7.48, 1.52], [3.38, 2.45, 4.28], [1.92, 1.85, 4.28], [4.55, 1.2, 6.87], [3.34, 3.53, 5.32], [2.38, 7.35, 3.03], [7.33, 3.01, 4.79], [4.28, 8.24, 5.25], [3.05, 1.22, 8.78], [6.42, 0.35, 5.87], [8.59, 5.48, 3.24]], "N": [[8.88, 3.69, 0.25], [6.32, 2.96, 1.23], [3.7, 7.51, 2.67], [1.72, 3.86, 7.27], [0.3, 5.19, 4.42]], "Si": [[1.73, 6.37, 1.28], [8.25, 2.05, 0.65], [7.72, 4.74, 5.32], [8.89, 0.4, 5.22], [2.36, 5.4, 7.43], [7.25, 4.44, 0.8], [4.43, 4.58, 0.09], [0.82, 4.32, 1.6]]}}, "density": {"method": "It's an input.", "g_per_cm3": 3.13}, "pressure": {"method": "The static pressure at that density, in r²SCAN+rVV10 by our DFT code.", "known_error": "It was within 1.5 GPa of VASP's in 19 films. It depends on the quench, and isn't a prediction of a deposited film's stress.", "caution": "Some of these results are doubtful; see the notes after them.", "gpa": 11.4, "notes_on_the_results": {"caution": ["At this density the quenched network is strongly compressed, so the values below aren't those of a film that is free of stress."]}}, "thermal_conductivity": {"method": "Calculated by the harmonic theory of Allen and Feldman, in r²SCAN+rVV10 without spin, by our plane-wave PAW DFT code. That relaxed the cell's atoms again at its volume, to 0.003 eV/Å, and found its force constants by perturbation theory, at 500 eV and the k-point (¼, ¼, ¼). They were interpolated to 4×4×4 wavevectors. The long-ranged forces of the Born charges are left out in this cell, where the filled and empty levels at that k-point, which may be a defect's, lie within 0.5 eV, and the levels there are smeared by 0.05 eV. A mode's diffusivity sums its couplings to the others by the heat flux, and we gave that sum's delta function a Gaussian's standard deviation of 2.8 meV, which is four spacings of the lower half of the modes. The modes have Bose–Einstein statistics, and the structure is frozen at every temperature. Anharmonicity, the long free paths of sound waves, any electrons' heat and a film's interfaces are left out.", "known_error": "It failed its check, and can read far too low. For 17 films of silicon nitride, silicon and carbon at room temperature, it gave a median 0.7 of the measured value, and 0.4 to 1.0 for eight in ten. It told them apart no better than one constant does. Hydrogenated silicon came out at a third of the measured value, and a bulk diamond-like carbon at under a tenth. Three carbon films read 0.8 to 1.5 at room temperature, and 0.4 to 0.9 at 100 K.", "cautions": ["Some of these results are doubtful; see the notes after them."], "at_300_k_w_per_m_k": 1.78, "along_x_y_and_z_at_300_k_w_per_m_k": [1.73, 1.79, 1.81], "by_temperature_w_per_m_k": {"100 K": 0.413, "150 K": 0.774, "200 K": 1.14, "250 K": 1.48, "300 K": 1.78, "400 K": 2.21, "500 K": 2.5, "600 K": 2.69}, "notes_on_the_results": {"cautions": ["In this cell, halving or doubling the Gaussian changes the value at 300 K by 13%.", "In this cell, halving or doubling the Gaussian changes the value at 100 K by 40%."]}}, "run_times": ["r²SCAN+rVV10 relaxation, perturbation theory and Allen–Feldman sums in our DFT code (100 atoms): 390 s on 16 vCPUs (AMD EPYC)."]}